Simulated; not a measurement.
{"formula": "MgPd2Ag2", "space_group": "C2/m", "property": "relaxed structure and formation energy", "method": {"name": "r²SCAN", "program": "dft", "known_error": "On alloys and other crystals with few anions or none in our tests, it missed measured formation enthalpies by 0.05 eV per atom and volumes by 1.5% on average. Its competing phases and elements may have used any of our builds. Put on one zero, their energies agreed within 0.13 meV per atom in nine of ten, but about one magnetic run in fifty ended in another state."}, "notes": ["A learned potential took the relaxation's first steps, and DFT finished it. No distortion of lower symmetry was looked for, except any that an order of spins or orbitals brings, so the crystal may be unstable against one.", "The hull is built from a list of measured and predicted phases of these elements, in the same method. Most of those were relaxed by a learned potential and then loosely by DFT, which in a few left the potential's cell as it was.", "In our tests the cohesive energies of 22 transition metals missed by 0.4 eV per atom on average, and a compound carries its elements' errors in proportion.", "The states at the Fermi level are averaged over about 0.1 eV.", "The formation energy is relative to hcp Mg, fcc Pd (ferromagnetic in r²SCAN, unlike the real metal; the moments lower that metal by about 10 meV per Pd atom) and fcc Ag.", "Our list of phases has no other structure of this formula, so none was compared."], "values": {"formation_energy_eV_per_atom": -0.302, "energy_above_hull_meV_per_atom": 55, "cohesive_energy_eV_per_atom": 3.43, "band_gap_eV": 0.0, "states_at_fermi_level_per_eV_per_atom": 0.32, "unenhanced_sommerfeld_coefficient_mJ_per_K2_per_mol_of_atoms": 0.74, "density_g_per_cm3": 9.3, "volume_Å3_per_atom": 16.18, "magnetic_order": "none", "dimensions_of_bonding": 3, "is_polar": false, "nearest_neighbours_Å": {"Ag–Ag": 2.77, "Mg–Pd": 2.78}, "neighbours": {"Mg": "6 Pd (4 at 2.78 and 2 at 2.85 Å) and 6 Ag (2 at 2.86 and 4 at 2.89 Å) [cuboctahedron]", "Pd": "3 Mg (2 at 2.78 and 1 at 2.85 Å), 6 Ag (3 at 2.81, 1 at 2.82 and 2 at 2.88 Å) and 3 Pd (2 at 2.89 and 1 at 2.90 Å) [cuboctahedron]", "Ag": "3 Ag (1 at 2.77 and 2 at 2.84 Å), 6 Pd (3 at 2.81, 1 at 2.82 and 2 at 2.88 Å) and 3 Mg (1 at 2.86 and 2 at 2.89 Å) [cuboctahedron]"}, "lowest_mixture_of_other_formulas": [{"formula": "Mg2Pd3", "space_group": "C2/m", "share_of_atoms": 0.5, "formation_energy_eV_per_atom": -0.652, "structure_is_by_analogy": true}, {"formula": "PdAg5", "space_group": "Cmmm", "share_of_atoms": 0.3, "formation_energy_eV_per_atom": -0.052, "structure_is_from": "Alexandria"}, {"formula": "PdAg3", "space_group": "P4/mmm", "share_of_atoms": 0.2, "formation_energy_eV_per_atom": -0.075, "structure_is_by_analogy": true}], "energy_above_that_mixture_meV_per_atom": 55}, "structure": {"cell": {"a": 8.77, "b": 4.035, "c": 6.206, "beta": 132.56}, "sites": [["Mg", "2a", 0, 0, 0], ["Pd", "4i", 0.4021, 0, 0.1965], ["Ag", "4i", 0.1973, 0, 0.6012]], "relaxed_in": "r²SCAN", "before_relaxation": {"source": "a calculated one from the Alexandria database", "space_group": "C2/m", "cell": {"a": 8.872, "b": 4.06, "c": 6.276, "beta": 132.51}, "sites": [["Mg", "2a", 0, 0, 0], ["Pd", "4i", 0.4015, 0, 0.1961], ["Ag", "4i", 0.1979, 0, 0.6016]]}}, "notes_on_the_results": {"notes": ["No lower state came from starting with parallel spins."]}, "run_times": {"relaxation_and_ground_state": ["The learned potential PET-MAD, first guess at the structure, which DFT may not use (5 atoms): 14 s on 4 vCPUs (AMD EPYC).", "r²SCAN single point, 5 runs (5 atoms): from 8 s (384 k-points, light settings) to 18 s (1,152 k-points) on 4 vCPUs (AMD EPYC), summing to 59 s.", "r²SCAN relaxation, 2 runs (5 atoms): 9 s (486 k-points, 6 steps) and 15 s (1,152 k-points, 5 steps) on 16 vCPUs (AMD EPYC).", "r²SCAN single point with band energies (5 atoms, 560 k-points, bands at 719 k-points): 10 s on 16 vCPUs (AMD EPYC).", "Together these used 14 vCPU-minutes."]}}